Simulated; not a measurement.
{"property": "capture of carriers at a defect's level", "host": "β-Si₃N₄", "formula": "Si3N4", "space_group": "P6_3/m", "defect": "a vacancy of N next to a vacancy of Si", "symbol": "v_N–v_Si", "level": "(+2/+1)", "lies_on": "site 1 of N's 2 kinds (3 Si at a mean 1.73 Å in the crystal)", "series": ["Capture at the levels of v_N–v_Si in β-Si₃N₄", "Capture at the (+2/+1) level of v_N in β-Si₃N₄, alone and with a neighbouring defect", "Capture at the (+2/+1) level of v_Si in β-Si₃N₄, alone and with a neighbouring defect"], "method": "Every value is calculated by DFT, and not measured, in our plane-wave PAW DFT code. Each is under its method's name: the screened hybrid HSE06; DD-r²SCAN, which is r²SCAN with a share of 1/ε∞ = 0.248 of unscreened exact exchange; the middle-range hybrid HISS; or plain r²SCAN, whose gap is too narrow. The cell has 168 sites, on r²SCAN's lattice, with one mean-value k-point and smooth cutoffs centred on 480 eV (HSE06 and HISS) and 510 eV (DD-r²SCAN and r²SCAN). Each charge's start came from a search of many sites, shapes and spins in r²SCAN and HSE06, on an earlier build. HSE06 relaxed those starts. To find two states that a downhill path joins, one charge's structure is then given the other charge and relaxed. Each method relaxed both states at those spins, and followed each along the line through the minima, with closed shells kept unpolarised. Lower electronic states were searched for at both minima's structures, and not at the other points. The points take a looser SCF tolerance than the default, which moved a test's energy by under 0.2 meV. Where the carrier leaves its orbital on the defect, the difference of the two curves is extended as a straight line. Levels have Kumagai and Oba's correction (Phys. Rev. B 89, 195205), and count from that method's own band edges. The ions beyond the cell are added, as a second vibration that a point charge displaces, to the relaxation energies, Huang–Rhys factors, light, barriers and cross-sections. Cross-sections follow Alkauskas, Yan and Van de Walle (Phys. Rev. B 90, 075202), on each method's anharmonic curves. All take HSE06's electron–phonon coupling with the bands within 26 meV of the edge, uncorrected for the cell's charge, and a point charge's Sommerfeld factor at HSE06's harmonic mean mass. That analysis is by our own code. There is no spin–orbit coupling, dispersion term, vibrational entropy or narrowing of the gap by vibrations.", "lab_check": {"result": "This kind missed most of the marks that were set before it was compared with measurements. Only its levels passed. The figures are HSE06's, mostly for Si, Ge and GaN, and no gate oxide or silicon nitride was checked.", "levels": "Passed in HSE06 and DD-r²SCAN, and missed in the other two. 55 of 57 were found, and missed by 0.13 eV on average (10% of the gap), and by up to 0.67. DD-r²SCAN's missed by 0.13, HISS's by 0.18 and r²SCAN's by 0.28. Differences within a host missed by 0.14 eV, which is 90% of their mean size, though those over 0.2 eV had the right sign in 93% of pairs. The only three in oxides (Ga₂O₃ and ZnO) were all about 0.4 eV too shallow (34 to 71% of their depth). HSE06's gaps of GaN and AlN are 8% too narrow, and the other hybrids' 5 to 16% too wide. Oxides' gaps may be further off.", "relaxation_energies": "Missed. 20 were too large by 0.17 eV on average (53% of the measured mean), as an offset and not a factor, and the other hybrids' were larger still. In GaN about 0.07 eV of that comes from how the measured ones are defined. Changes within a host were good to 28%, and those over 0.1 eV had the right sign in 96% of pairs. Ten phonon energies were 37% too low, largely as they leave out the ions beyond the cell.", "light": "Missed. All 16 energies were too low, by 0.45 eV on average (17%; DD-r²SCAN's missed by 12% and HISS's by 11%) and by up to 1.3 in ZnO, though changes over 0.2 eV within a host all had the right sign. Ten widths in GaN were within 11% on average, but their order was unreliable.", "cross_sections": "Missed badly. 30 of 44 got a value. The 16 that release under three times their relaxation energy were off by a median factor of 10, and by up to 10⁵. The other 14 were off by a median factor of about 6,000, and by up to 10¹⁰ or more, nearly all too low, as were all 7 at attractive centres.", "barriers": "Missed. The cross-sections' own had a value for only 11, which missed by 0.02 eV on average, or as much as their size. Of the 16 classical barriers on the curves, 8 were under 0.1 eV, and the rest were 0.12 to 2.3 eV. So a high barrier or a small cross-section here doesn't show that the real capture is slow."}, "known_error": "A random sample, of 69 levels of 25 defects, was repeated in HSE06 in a cell about twice as large, at one k-point. In gaps over 2 eV the levels moved by 0.3% of the gap on average, the relaxation energies by 1.5% of their mean and the barriers by 5% of theirs. In narrower gaps those were 1.3%, 7% and 27%, the last mostly in a few cases. Cross-sections typically moved under twofold, but at worst by over 10⁵ (in Ge). By the later, fuller set of those repeats, about one in nine distances between the minima, and one in seven Huang–Rhys factors, moved by 10% or more. Searching 26 crossings in all coordinates changed their barriers by about 20% of their mean, and lowered 5 by over 0.1 eV. In a small cell, VASP's HSE06 repeated 172 sums of the two relaxation energies to 0.3% of their mean in the wider gaps, and to 0.5% in the narrower. In one more it ended in another electronic state, and was 55% higher. A barrier that rests on an extended curve is rough. Searching 61 defects again, with three times the random moves, found a lower state at 7 of their 183 stable charges (4%).", "definitions": "Q is the mass-weighted distance along the straight line from the higher charge's minimum (x = 0) to the lower's (x = 1). A charge's relaxation energy is its energy at the other's structure above its own minimum. Its phonon energy is from the cell's curvature along Q about that minimum, and its Huang–Rhys factor counts the phonons in its relaxation. A barrier on the curves is the least classical energy at which the two states meet, with the carrier at its band's edge. Tunnelling or a crossing off the line can make a real activation energy far lower, and a repulsive centre's field adds to it. Marcus's is (released − λ)²/4λ, for the mean relaxation energy λ, where the two are within twofold. A capture is inverted if it releases more than the final charge's relaxation energy. Light's energies are vertical ones, between the level and that band's edge. They're given where they lie in the gap and both charges keep the carrier on the defect, and don't show that it glows. A width is at half height, for a Gaussian. It takes one vibration along the line for all those in the cell, and so is narrower than they would give wherever soft and stiff ones both take part. A cross-section is for direct capture by many phonons alone, into one final structure, and is the coefficient over √(3kT/m), with the density-of-states mass. It leaves out capture through excited or hydrogen-like states, other vibrations, Auger capture and light, so a real one can be far larger. The carrier is taken to be in its band, though many oxides trap holes by themselves. A host's atom between the sites, with an empty site beside it, has sometimes just swung aside by about 1 Å, with its bonds whole. A small v is a vacancy.", "notes_with_values_in_HSE06_unless_they_name_another_method": ["Some of these results are doubtful; see the notes after them."], "band_gap_eV": {"HSE06": 5.77, "DD-r²SCAN": 6.95, "HISS": 6.62, "r²SCAN": 4.99}, "level_above_valence_band_eV": {"HSE06": 0.38, "DD-r²SCAN": 1.01, "HISS": 0.95, "r²SCAN": -0.23}, "distance_between_the_minima_u½Å": {"HSE06": 1.24, "DD-r²SCAN": 1.25, "HISS": 1.07, "r²SCAN": 1.14}, "longest_move_of_an_atom_Å": {"HSE06": 0.16, "DD-r²SCAN": 0.16, "HISS": 0.11, "r²SCAN": 0.16}, "part_of_each_relaxation_energy_from_ions_beyond_the_cell_eV": 0.21, "states": [{"charge": 2, "net_spin_μB": 3, "structure_in_HSE06": "A 4-fold site of Si is empty. A 3-fold site of N is empty. The two empty sites are 1.73 Å apart.", "relaxation_is_a_rough_one_from_an_extended_curve_in": "r²SCAN", "relaxation_energy_eV": {"HSE06": 0.75, "DD-r²SCAN": 0.88, "HISS": 0.94, "r²SCAN": 0.53}, "phonon_energy_meV": {"HSE06": 56, "DD-r²SCAN": 61, "HISS": 71, "r²SCAN": 50}, "Huang_Rhys_factor": {"HSE06": 11.0, "DD-r²SCAN": 13.0, "HISS": 12.0, "r²SCAN": 8.2}}, {"charge": 1, "net_spin_μB": 2, "structure_in_HSE06": "A 4-fold site of Si is empty. A 3-fold site of N is empty. The two empty sites are 1.73 Å apart.", "relaxation_energy_eV": {"HSE06": 0.71, "DD-r²SCAN": 0.86, "HISS": 0.92, "r²SCAN": 0.55}, "phonon_energy_meV": {"HSE06": 57, "DD-r²SCAN": 63, "HISS": 76, "r²SCAN": 51}, "Huang_Rhys_factor": {"HSE06": 10.0, "DD-r²SCAN": 12.0, "HISS": 11.0, "r²SCAN": 8.3}}], "electron_capture": {"reaction": "v_N–v_Si(+2) + e⁻ → v_N–v_Si(+1)", "centre": "attractive", "energy_released_eV": {"HSE06": 5.39, "DD-r²SCAN": 5.94, "HISS": 5.68, "r²SCAN": 5.22}, "barrier_rests_on_an_extended_curve_in": "HSE06, DD-r²SCAN, HISS and r²SCAN", "barrier_on_the_curves_eV": {"HSE06": "over 2.5", "DD-r²SCAN": "over 2.5", "HISS": "over 2.5", "r²SCAN": "over 2.5"}, "Marcus's_barrier_eV": {"HSE06": "over 2.5", "DD-r²SCAN": "over 2.5", "HISS": "over 2.5", "r²SCAN": "over 2.5"}, "emitted_light_eV": {"HSE06": 4.68, "DD-r²SCAN": 5.07, "HISS": 4.76, "r²SCAN": 4.67}, "its_width_at_0_K_eV": {"HSE06": 0.48, "DD-r²SCAN": 0.53, "HISS": 0.62, "r²SCAN": 0.46}, "absorbed_light_that_frees_the_carrier_eV": {"DD-r²SCAN": 6.81, "HISS": 6.62}, "doubts_on_the_cross_section": "In HSE06 the capture releases over three times its relaxation energy, where one vibration gives far too little, and other routes usually take over. An attractive centre often captures much faster through its hydrogen-like states.", "direct_multiphonon_cross_section_at_300_K_cm²": {"HSE06": "under 1e-24", "DD-r²SCAN": "under 1e-24", "HISS": "under 1e-24", "r²SCAN": "under 1e-24"}, "in_HSE06": {"coupling_eV_per_u½Å": 0.036, "coupling_taken_at": "v_N–v_Si(+1)", "Sommerfeld_factor_at_300_K": 29.0}}, "hole_capture": {"reaction": "v_N–v_Si(+1) + h⁺ → v_N–v_Si(+2)", "centre": "repulsive", "energy_released_eV": {"HSE06": 0.38, "DD-r²SCAN": 1.01, "HISS": 0.95, "r²SCAN": -0.23}, "barrier_rests_on_an_extended_curve_in": "DD-r²SCAN", "barrier_on_the_curves_eV": {"HSE06": 0.05, "DD-r²SCAN": 0.01, "HISS": 0.0}, "Marcus's_barrier_eV": {"HSE06": 0.04, "DD-r²SCAN": 0.01, "HISS": 0.0, "r²SCAN": 0.27}, "emitted_light_eV": {"DD-r²SCAN": 0.14}, "absorbed_light_that_frees_the_carrier_eV": {"HSE06": 1.09, "DD-r²SCAN": 1.88, "HISS": 1.86, "r²SCAN": 0.32}, "direct_multiphonon_cross_section_at_300_K_cm²": {"HSE06": 3.9e-19, "DD-r²SCAN": 1.6e-18, "HISS": 1.2e-18, "r²SCAN": 1e-23}, "its_range_among_the_hybrids_in_decades": 0.6, "in_HSE06": {"coupling_eV_per_u½Å": 0.053, "coupling_taken_at": "v_N–v_Si(+2)", "Sommerfeld_factor_at_300_K": 0.00019, "coefficient_at_300_K_cm³_per_s": 4.5e-12, "cross_section_cm²": {"150 K": 2.7e-20, "450 K": 1.4e-18}, "its_activation_energy_near_300_K_eV": 0.09}}, "agreement_between_methods": {"the_level_lies": {"in the gap's lower half": "HSE06, DD-r²SCAN and HISS", "outside the gap": "r²SCAN"}, "the_lower_barrier_on_the_curves_is": {"the hole's": "HSE06, DD-r²SCAN, HISS and r²SCAN"}, "the_electron's_capture_is": {"inverted": "HSE06, DD-r²SCAN, HISS and r²SCAN"}, "the_hole's_capture_is": {"not inverted": "HSE06 and r²SCAN", "inverted": "DD-r²SCAN and HISS"}, "range_of_λ_among_the_hybrids_as_percent_of_its_mean": 23}, "atoms_in_HSE06": {"orbital_that_takes_the_carrier": "By Löwdin's projections at x = 0.5 and one k-point, which can make like atoms differ, it has 71% on N2 (mostly p) and 6% on N7 (mostly p), and 3% on the half of the atoms that is furthest from the defect.", "bonds_and_near_distances_that_change_most_Å_from_+2_to_+1": ["N2–Si2 1.715 → 1.642", "N2–Si1 1.704 → 1.639", "N2–N3 3.138 → 3.093", "Si1–N8 1.741 → 1.781", "Si2–N6 1.723 → 1.760", "Si1–N4 1.741 → 1.772", "Si1–N5 1.728 → 1.756"], "shortest_distances_between_a_vacancy's_neighbours_Å": ["N–N 3.02 → 3.02 (2.81 in the perfect crystal)", "N–N 3.02 → 3.03 (2.81 in the perfect crystal)", "N–N 3.14 → 3.09 (2.91 in the perfect crystal)", "Si–Si 4.14 → 4.13 (3.00 in the perfect crystal)"], "columns": "atom | place at x = 0, in Å from the defect's middle | move to x = 1, in Å | moments at x = 0 and 1, in μB | Bader charges likewise", "nearest_atoms": ["N1 | 1.66 -1.42 0.00 | 0.00 0.00 0.00 | 0.71 0.68 | -1.67 -1.70", "N2 | -0.93 -1.48 1.56 | -0.05 0.13 -0.08 | 0.74 0.11 | -1.66 -2.23", "N3 | -0.92 -1.51 -1.58 | 0.01 -0.05 -0.03 | 0.73 0.70 | -1.66 -1.70", "N4 | 0.10 0.86 2.76 | 0.01 0.01 0.04 | 0.02 0.00 | -2.38 -2.39", "Si1 | -0.09 -0.86 2.91 | -0.04 -0.02 -0.10 | 0.06 0.01 | 3.19 3.18", "Si2 | -2.37 -2.41 1.45 | 0.10 0.05 0.01 | 0.05 0.01 | 3.19 3.19", "N5 | 1.49 -1.55 2.92 | 0.00 0.02 -0.01 | 0.02 0.00 | -2.38 -2.39", "N6 | -3.72 -1.35 1.44 | 0.00 -0.02 0.01 | 0.01 0.00 | -2.39 -2.39", "N7 | -2.29 -3.35 2.91 | -0.04 -0.01 0.01 | 0.06 0.00 | -2.35 -2.39", "N8 | -0.90 -1.34 4.38 | 0.00 0.00 -0.03 | 0.00 0.00 | -2.39 -2.39"]}, "curves_in_HSE06": {"columns": "x | Q in u½Å | the cell's energy in eV above its own minimum, of v_N–v_Si(+2) | of v_N–v_Si(+1). Brackets mark a point that the curve leaves out, as one charge's electrons are changing their state there or before it, and a dash one that wasn't obtained.", "points": ["-2.15 | -2.67 | 2.567 | –", "-1.55 | -1.93 | 1.388 | –", "-1.01 | -1.25 | 0.597 | –", "-0.49 | -0.61 | 0.143 | (0.869)", "0.00 | 0.00 | 0.000 | 0.505", "0.25 | 0.31 | 0.036 | 0.309", "0.50 | 0.62 | 0.143 | 0.144", "0.75 | 0.93 | 0.316 | 0.037", "1.00 | 1.24 | 0.549 | 0.000", "1.49 | 1.85 | (1.068) | 0.148", "1.98 | 2.46 | – | 0.603", "2.49 | 3.10 | – | 1.396", "3.04 | 3.78 | – | 2.591"]}, "host_crystal": {"primitive_cell_Å": ["0.0000 0.0000 -2.9061", "3.8027 -6.5865 0.0000", "-7.6055 0.0000 0.0000"], "supercell_matrix": [[0, 2, 1], [0, 1, -1], [-4, -1, 0]], "nearest_image_Å": 13.2, "means_over_directions_in_r²SCAN": {"optical_permittivity": 4.02, "static_permittivity": 7.75, "mean_longitudinal_optical_phonon_meV": 130}, "masses_of_one_band_and_valley_in_HSE06": {"electron": {"density_of_states": 0.71, "harmonic_mean": 0.47}, "hole": {"density_of_states": 1.0, "harmonic_mean": 0.96}}}, "notes_on_the_results": {"notes_with_values_in_HSE06_unless_they_name_another_method": ["The search for starts, in HSE06 or r²SCAN, met a state well under its own lowest v_N–v_Si(+2), at this charge or another, in which the host had rearranged further or another defect had formed. That state wasn't taken as a start.", "In the search for starts v_N–v_Si(+2) had another spin within 0.1 eV, so its spin is undecided.", "In HSE06, DD-r²SCAN and HISS a second electron changes its orbital between the two states, so a real capture probably passes through an excited state.", "In r²SCAN the level lies outside the gap, so one of the two charges would give up its carrier to a band.", "In r²SCAN the carrier moves to other atoms on the way to the conduction band, and the curves follow it. Its first orbital might give a lower barrier."]}, "run_times": ["HSE06 relaxation and search for lower electronic states in our DFT code, 3 runs (166 atoms): 21 to 30 s each on one H100.", "HSE06 in our DFT code: both charges' relaxations, the points of both curves, and the searches for lower electronic states (166 atoms): 159 s on one H100.", "HSE06 relaxation of the perfect supercell, and band edges in the primitive cell, in our DFT code (168 atoms): 27 s on one H200.", "HSE06 electron–phonon couplings with the band edges in our DFT code (166 atoms): 141 s on one H100.", "DD-r²SCAN in our DFT code: both charges' relaxations, the points of both curves, and the searches for lower electronic states (166 atoms): 221 s on one H100.", "DD-r²SCAN relaxation of the perfect supercell, and band edges in the primitive cell, in our DFT code (168 atoms): 17 s on one H200.", "HISS in our DFT code: both charges' relaxations, the points of both curves, and the searches for lower electronic states (166 atoms): 254 s on one H100.", "HISS relaxation of the perfect supercell, and band edges in the primitive cell, in our DFT code (168 atoms): 37 s on one H200.", "r²SCAN in our DFT code: both charges' relaxations, the points of both curves, and the searches for lower electronic states (166 atoms): 618 s on 32 vCPUs (AMD EPYC).", "r²SCAN relaxation of the perfect supercell, and band edges in the primitive cell, in our DFT code (168 atoms): 12 s on 32 vCPUs (AMD EPYC)."]}